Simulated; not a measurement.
{"title": "HF breaking the Si–N back bond (to *N) of (*N)₂(*NH)SiH, on β-Si₃N₄(0001) with 6.0 Si–H and 6.0 NH per nm²", "sort": "cleavage of a back bond", "process": "chemical etching, by neutral molecules or atoms in a vacuum, with no ions, light or solvent", "equation": "(*N)₂(*NH)SiH + HF(g) → (*N)(*NH)SiHF + *NH", "notation": "A star marks an atom that is bound to the rest of the solid, a dot a dangling bond, and (g) one molecule or atom in the gas.", "surface": "β-Si₃N₄(0001) with 6.0 Si–H and 6.0 NH per nm².", "molecules": ["HF, hydrogen fluoride"], "series": [{"series": "A molecule breaks one of a surface atom's bonds (the proton's relay: none; the surface: β-Si₃N₄(0001) with 6.0 Si–H and 6.0 NH per nm²; the site: 1; the bond: to *N (a back bond); the atom's end groups: H; the atom's bonds to the solid: 3)", "what_changes": "the etchant", "here": "HF"}, {"series": "A molecule breaks one of a surface atom's bonds (the etchant: HF; the surface: β-Si₃N₄(0001) with 6.0 Si–H and 6.0 NH per nm²; the site: 1; the bond: to *N (a back bond); the atom's end groups: H; the atom's bonds to the solid: 3)", "what_changes": "the proton's relay", "here": "none"}, {"series": "A molecule breaks one of a surface atom's bonds (the etchant: HF; the proton's relay: none; the surface: β-Si₃N₄(0001) with 6.0 Si–H and 6.0 NH per nm²; the site: 1; the atom's end groups: H; the atom's bonds to the solid: 3; the kind of bond: one to the solid)", "what_changes": "the bond", "here": "to *N (a back bond)"}, {"series": "A molecule breaks one of a surface atom's bonds (the etchant: HF; the proton's relay: none; the atom's end groups: H; the atom's bonds to the solid: 3; the kind of bond: one to the solid)", "what_changes": "the surface and its site, and where an atom has unlike bonds the one that breaks", "here": "β-Si₃N₄(0001) with 6.0 Si–H and 6.0 NH per nm²; site 1; (*N)₂(*NH)SiH; bond to *N (a back bond)"}], "method": {"slab": "The slab was cut from the bulk crystal, with five atomic planes. Its lowest layers are held at the bulk's places, and their cut bonds are capped with H. Its top was annealed with the learned potential PET-MAD-S 1.6, and r²SCAN+rVV10 then chose among several forms. For this record DFT relaxed all but the 60 held atoms of the slab's 141 (Si₄₅N₆₀H₃₆), in a periodic cell of 13.16 by 13.16 Å at 120° (1.50 nm²) that is 22.5 Å high. The cell's sides and the held atoms' places were set beforehand, with our DFT code, another plane-wave PAW code.", "dft": "Plane-wave PAW DFT in VASP 6.6.1, with a cutoff of 500 eV, the Γ point alone, Gaussian smearing of 0.01 eV and a dipole correction. Each gas is one molecule in a box, at the same cutoff. The PAW datasets are VASP's F_GW_new, H_GW, N_GW_new and Si, whose projectors are applied in real space on slabs. Structures were converged on r²SCAN+rVV10's own forces, to 0.03 eV/Å unless a doubt says otherwise, by our optimiser, in which a learned potential only chooses the next point. Each energy is then a single point from a fresh start, with its total moment held at a whole number. Where a closed shell on a slab had orbitals that polarise easily, or a narrow gap, a start with opposed moments was tried too, and a triplet if that won, if the gap was narrow or, in r²SCAN+rVV10, if one atom had filled and empty levels close together. A molecule with a small gap was tried at other total moments. Other methods began from r²SCAN+rVV10's moments, and on a slab kept an open shell's total. The lowest state is given, and that search can miss a lower one. The values in HSE06-D3(BJ), rev-vdW-DF2 and RPBE are such single points on r²SCAN+rVV10's structures, and not those methods' own minima or saddles. RPBE has no dispersion term, so can put a state that dispersion binds, as it does a large adsorbed molecule, far too high. Short launches in RPBE start each run, seed its spins, and print the charges of r²SCAN+rVV10's orbitals, which they then hold still. Their energies and forces, of which VASP can warn, aren't used. HSE06's exact exchange is on VASP's coarser grid (PRECFOCK = Fast), which by an estimate puts about 1% of such cases off by 0.02 to 0.05 eV, or over 10% of a small value.", "search": "Paths were searched with the potential PET-MAD (PET-MAD-S 1.6, learned from r²SCAN without spin), with D3(BJ) added. From 2 choices of reacting atoms it relaxed 96 poses with the bonds half made, tried to climb from 3 of them to saddles, and drove the bonds from 10 other starts, and found 8 paths, repeats included. 4 of the lowest paths were then tried in DFT. The record gives one that runs downhill from the gas if there is one, and otherwise the lowest, preferring those without side reactions. Each saddle has a negative curvature in DFT, and was followed down on both sides. A lower path, or another reaction altogether, may exist. Any barrier between the gas and the path's start wasn't searched for in DFT. Beside those counts, a second search from 22 new starts, with another learned potential, offered DFT two further paths. The lowest product was also sought by a second search, from new starts. DFT also relaxed an adsorbed form that an earlier search had met on this surface, for this step or another. That gave the adsorbed complex.", "clusters": "A value “on a cluster” is the slab's in HSE06-D3(BJ), plus the named method's less HSE06-D3(BJ)'s on H12FN3Si3, which is cut from each structure around the reacting atoms, with H on its 7 cut bonds. A gas is its own cluster. Those runs are PySCF's, all-electron and scalar-relativistic (X2C), with density fitting and no counterpoise correction. The functionals are in x2c-TZVPPall with added diffuse functions, and the VV10 and rVV10 terms are evaluated on densities that were converged without them. CCSD(T) is on restricted Hartree–Fock orbitals in x2c-TZVPPall, with a frozen core, and without the empty natural orbitals that MP2 and HSE06 hardly fill. MP2 adds those orbitals and the step to x2c-QZVPPall with diffuse functions, without extrapolating. Whatever the cluster leaves out, such as most of a molecule's binding by dispersion, stays the hybrid's. As a test of the cut, the change from r²SCAN+rVV10 to HSE06-D3(BJ) in the barrier differs by 0.03 eV between cluster and slab, or 3% of that value. In six steps of deposition, ωB97M-V's values on a cluster lay a mean 0.07 eV (6%) from its values on the whole slab in our DFT code, mostly binding more, and 0.19 eV (25%) for one adsorption.", "zero_point_terms": "They are harmonic, from the vibrations of 12 atoms at and around the reacting bonds, with all the others held. DFT's are from central differences of 0.03 Å, which soften the turning of an X–H, so that a free H₂'s or HF's reads up to about 200i cm⁻¹. "}, "known_errors": ["Where 17 saddles from the same search were set against experiments, mostly for small molecules on silicon and metals, r²SCAN+rVV10's energy from the gas was off by 0.38 eV on average (70% of their mean size), and too low in 16. Against seven measured activation energies of eliminations from silanes, halodisilanes and germanes in the gas, r²SCAN+rVV10 with zero-point terms was off by 0.18 eV on average (8%), and missed our mark on the changes between like reactions (0.28 eV off, or about 100% of their mean size). On those molecules ωB97M-V (7%) and CCSD(T) (5%) met our marks. The highest step of one atom's removal didn't predict the measured activation energies of eight whole etches of Si and SiO₂, and missed our mark. Three of those, all by halogens or their atoms, had a stage for which no path to a stable product was found, and the other five were off by 0.8 eV on average (about 80%). These checks, and any counts of repeated searches, are from calculations in our DFT code, another code. The quickest 26 of 28 steps that were searched afresh in both codes had the same sort of outcome, though in one a search found only a part of the path. Their r²SCAN+rVV10 barriers and other energies differed by a mean 0.018 eV (under 2%), and by at most 0.05 eV but for two reaction energies (0.13 and 0.28 eV), whose searches probably found different products. The other 2 weren't compared.", "In a random 44 steps with a whole barrier, a harder search from another seed moved that by a mean 0.04 eV (3%), and lowered no highest saddle by over 0.05 eV, but in two it found only a barrier 0.3 or 0.5 eV (5 or 48%) higher. Of eight with a partial or stray path, it lowered one by 1.05 eV (75% of those barriers' mean). Of 11 with no barrier, it gave a saddle in one. ", "Energies are electronic ones, extrapolated to no smearing, with no zero-point, thermal or entropy terms and no spin–orbit coupling. They hold for this slab and coverage, and the slab's size wasn't varied for this case."], "doubts": ["The crystal's own narrow channels run straight through the slab, to its held back."], "reacting_bonds": {"mechanism_searched": "The reacting Si atom gains F, and the N atom from which it parts gains H.", "site_and_mechanism": "directly", "bonds_to_form": ["Si85–F142", "N94–H143"], "bonds_to_break": ["F142–H143", "Si85–N94"]}, "outcome": "Two saddles were found on the path.", "values": [{"quantity": "barrier", "definition": "The energy of saddle 2 less that of the adsorbed complex. It's the path's largest rise from a minimum to a later saddle. The path itself starts 0.10 eV above the latter, and no barrier between those two was calculated.", "eV": {"r²SCAN+rVV10": 0.94, "CCSD(T) on a cluster": 1.03, "HSE06-D3(BJ)": 0.99, "rev-vdW-DF2": 0.9, "RPBE": 0.91, "ωB97M-V on a cluster": 0.96}, "agreement": "The slab's 3 methods with dispersion span 0.09 eV, or 10% of r²SCAN+rVV10's value.", "zero_point_term_to_add_eV": {"r²SCAN+rVV10": 0.05}}, {"quantity": "saddle's energy from the gas", "definition": "The energy of saddle 2 less that of the reactants apart. It's negative where the saddle lies below the gas's level.", "eV": {"r²SCAN+rVV10": 0.42, "CCSD(T) on a cluster": 0.61, "HSE06-D3(BJ)": 0.53, "rev-vdW-DF2": 0.43, "RPBE": 0.78, "ωB97M-V on a cluster": 0.51}, "agreement": "The slab's 3 methods with dispersion agree on the sign, and span 0.11 eV, or 26% of r²SCAN+rVV10's value. RPBE, without dispersion, has the same sign as r²SCAN+rVV10.", "zero_point_term_to_add_eV": {"r²SCAN+rVV10": 0.12}}, {"quantity": "reverse barrier", "definition": "The energy of saddle 2 less that of the path's end. It's the largest such rise on the way back from the path's end.", "eV": {"r²SCAN+rVV10": 0.51, "CCSD(T) on a cluster": 0.55, "HSE06-D3(BJ)": 0.48, "rev-vdW-DF2": 0.34, "RPBE": 0.2, "ωB97M-V on a cluster": 0.51}, "agreement": "The slab's 3 methods with dispersion span 0.17 eV, or 33% of r²SCAN+rVV10's value.", "zero_point_term_to_add_eV": {"r²SCAN+rVV10": 0.0}}, {"quantity": "adsorption energy", "definition": "The energy of the adsorbed complex less that of the reactants apart. It's negative where the gas binds, before it reacts. Only places near the reacting sites were searched.", "eV": {"r²SCAN+rVV10": -0.52, "CCSD(T) on a cluster": -0.42, "HSE06-D3(BJ)": -0.46, "rev-vdW-DF2": -0.48, "RPBE": -0.13, "ωB97M-V on a cluster": -0.45}, "agreement": "The slab's 3 methods with dispersion agree on the sign, and span 0.06 eV, or 12% of r²SCAN+rVV10's value. RPBE, without dispersion, has the same sign as r²SCAN+rVV10.", "zero_point_term_to_add_eV": {"r²SCAN+rVV10": 0.08}}, {"quantity": "reaction energy", "definition": "The energy of the path's end less that of the reactants apart. It's negative where the step releases energy. The product is the minimum in which this path ends, and may not be the lowest.", "eV": {"r²SCAN+rVV10": -0.09, "CCSD(T) on a cluster": 0.06, "HSE06-D3(BJ)": 0.05, "rev-vdW-DF2": 0.08, "RPBE": 0.58, "ωB97M-V on a cluster": 0.0}, "agreement": "The slab's 3 methods with dispersion disagree on the sign, and span 0.17 eV. RPBE, without dispersion, has the opposite sign to r²SCAN+rVV10. CCSD(T) on a cluster has the opposite sign to r²SCAN+rVV10.", "zero_point_term_to_add_eV": {"r²SCAN+rVV10": 0.12}}, {"quantity": "reaction energy to the lowest product found", "definition": "The same equation's energy, to the lowest product of a separate search over sites and conformers, which a learned potential proposed and DFT relaxed. No path to that product was calculated. This case's series take this value. Its route or site: directly. In it N79 is bonded to H143, Si43 and Si67; Si85 is bonded to H133, F142, N99 and N94; F142 is bonded to Si85; H143 is bonded to N79.", "eV": {"r²SCAN+rVV10": -0.52, "HSE06-D3(BJ)": -0.34, "rev-vdW-DF2": -0.39, "RPBE": -0.14}, "agreement": "The slab's 3 methods with dispersion agree on the sign, and span 0.18 eV, or 35% of r²SCAN+rVV10's value. RPBE, without dispersion, has the same sign as r²SCAN+rVV10."}], "rate_constants": {"about": "log₁₀ of rates in s⁻¹ over one saddle at one site, by harmonic transition-state theory. Each takes its method's energies, and r²SCAN+rVV10's quantum vibrations of the atoms that the zero-point terms cover, with those under 50 cm⁻¹ raised to that. The spread is that of the methods with dispersion. It isn't the whole error, since tunnelling, other paths, anharmonic motion and the other atoms' entropy are left out. None is given where a barrier is too low for the theory, or from a molecule that the method binds by under 3kT. They haven't been checked against measurements, and aren't rates of growth or etching.", "tables": [{"of": "From the gas over saddle 2. It's for a free site and an ideal gas at 1 Torr, and holds while adsorbed molecules mostly desorb again. None is given where they would mostly fill the site.", "rates": [{"celsius": 25, "log10_per_second": {"r²SCAN+rVV10": -6.4, "CCSD(T) on a cluster": -9.7, "HSE06-D3(BJ)": -8.4, "rev-vdW-DF2": -6.6, "RPBE": -12.6, "ωB97M-V on a cluster": -8.0}, "spread_in_decades": 3.3}, {"celsius": 250, "log10_per_second": {"r²SCAN+rVV10": -2.8, "CCSD(T) on a cluster": -4.7, "HSE06-D3(BJ)": -4.0, "rev-vdW-DF2": -2.9, "RPBE": -6.3, "ωB97M-V on a cluster": -3.7}, "spread_in_decades": 1.9}, {"celsius": 600, "log10_per_second": {"r²SCAN+rVV10": -0.9, "CCSD(T) on a cluster": -2.0, "HSE06-D3(BJ)": -1.6, "rev-vdW-DF2": -0.9, "RPBE": -3.0, "ωB97M-V on a cluster": -1.4}, "spread_in_decades": 1.1}]}, {"of": "From the adsorbed complex over saddle 2. The molecule can desorb instead, so this doesn't rank gases by how readily they react.", "rates": [{"celsius": 25, "log10_per_second": {"r²SCAN+rVV10": -4.6, "CCSD(T) on a cluster": -6.2, "HSE06-D3(BJ)": -5.5, "rev-vdW-DF2": -4.0, "RPBE": null, "ωB97M-V on a cluster": -5.0}, "spread_in_decades": 2.2}, {"celsius": 250, "log10_per_second": {"r²SCAN+rVV10": 2.4, "CCSD(T) on a cluster": 1.6, "HSE06-D3(BJ)": 1.9, "rev-vdW-DF2": 2.8, "RPBE": null, "ωB97M-V on a cluster": 2.2}, "spread_in_decades": 1.2}, {"celsius": 600, "log10_per_second": {"r²SCAN+rVV10": 6.1, "CCSD(T) on a cluster": 5.6, "HSE06-D3(BJ)": 5.8, "rev-vdW-DF2": 6.3, "RPBE": null, "ωB97M-V on a cluster": 6.0}, "spread_in_decades": 0.7}]}, {"of": "Backwards from the path's end over saddle 2.", "rates": [{"celsius": 25, "log10_per_second": {"r²SCAN+rVV10": 3.7, "CCSD(T) on a cluster": 2.9, "HSE06-D3(BJ)": 4.1, "rev-vdW-DF2": 6.4, "RPBE": 8.9, "ωB97M-V on a cluster": 3.6}, "spread_in_decades": 3.5}, {"celsius": 250, "log10_per_second": {"r²SCAN+rVV10": 7.3, "CCSD(T) on a cluster": 6.9, "HSE06-D3(BJ)": 7.6, "rev-vdW-DF2": 8.9, "RPBE": 10.3, "ωB97M-V on a cluster": 7.3}, "spread_in_decades": 2.0}, {"celsius": 600, "log10_per_second": {"r²SCAN+rVV10": 9.3, "CCSD(T) on a cluster": 9.0, "HSE06-D3(BJ)": 9.4, "rev-vdW-DF2": 10.2, "RPBE": 11.1, "ωB97M-V on a cluster": 9.3}, "spread_in_decades": 1.2}]}]}, "states": {"about": "All of these are r²SCAN+rVV10's, unless a key names another method. An atom's number is its place in the cell, and a bonded neighbour is any atom within about 1.3 times the sum of the covalent radii, which at a saddle can be a mere contact. Energies count from the surface before the step, with any arriving gas far away. An imaginary wavenumber is from DFT's curvature along a direction that the optimiser's model gave, so its size is roughly a lower limit. Stiff vibrations are the harmonic ones above 1300 cm⁻¹, of the atoms around the reacting bonds alone. A slab's gap and edges are those of the whole thin slab at its k-points, surface states and underside included, so they aren't the material's own. Where a molecule has no bound empty level, its LUMO is a state of its box. The dipole is the whole cell's, and is positive where its positive end is on top. Bader's charges are from VASP's smooth valence density, in basins that critic2 found, and in tests lay up to 0.23 e from those of our DFT code (about 6% of Si's, and 10% of H's). ", "in_order": [{"state": "the surface before the step", "is": "a minimum", "lengths_Å": {"Si85–N94": 1.73}, "stiff_vibrations_per_cm": [2216, 2216, 2221, 3538], "bonded_neighbours_Å": {"Si85": "H133 1.48, N99 1.71, N94 1.73, N79 1.73", "N94": "Si85 1.73, Si88 1.73, Si91 1.73"}, "bader_charges_e": {"Si85": 2.99, "N94": -2.33}, "gap_eV": {"r²SCAN+rVV10": 4.51, "HSE06-D3(BJ)": 4.91}, "band_edges_from_the_vacuum_eV": {"r²SCAN+rVV10": {"highest_filled": -5.15, "lowest_empty": -0.64}, "HSE06-D3(BJ)": {"highest_filled": -5.74, "lowest_empty": -0.83}}, "dipole_e_Å": -0.03}, {"state": "the arriving gas", "is": "a molecule of HF", "lengths_Å": {"F142–H143": 0.92}, "stiff_vibrations_per_cm": [4055], "bonded_neighbours_Å": {"F142": "H143 0.92", "H143": "F142 0.92"}, "bader_charges_e": {"F142": -0.77, "H143": 0.77}, "homo_lumo_gap_eV": {"r²SCAN+rVV10": 9.72, "HSE06-D3(BJ)": 10.73}}, {"state": "the adsorbed complex", "is": "a minimum off the path, the lowest that was found with the gas whole, which may lie at another site", "energy_eV": -0.52, "lengths_Å": {"F142–H143": 0.97, "H143–N100": 1.72, "H143–Si64": 2.69}, "stiff_vibrations_per_cm": [2228, 2238, 2289, 3030, 3545], "bonded_neighbours_Å": {"Si64": "N73 1.72, N77 1.73, N58 1.74, N100 1.76", "N100": "H124 1.02, Si88 1.76, Si64 1.76", "F142": "H143 0.97", "H143": "F142 0.97"}, "bader_charges_e": {"Si64": 3.09, "N100": -1.96, "F142": -0.81, "H143": 0.73, "sum over the atoms from the gas": -0.08}, "gap_eV": {"r²SCAN+rVV10": 4.55, "HSE06-D3(BJ)": 4.96}, "dipole_e_Å": -0.29}, {"state": "the path's start", "is": "a minimum", "energy_eV": -0.43, "lengths_Å": {"Si85–F142": 3.38, "N94–H143": 1.75, "F142–H143": 0.96, "Si85–N94": 1.75}}, {"state": "saddle 1", "is": "a saddle", "energy_eV": 0.38, "lengths_Å": {"Si85–F142": 2.15, "N94–H143": 1.13, "F142–H143": 1.38, "Si85–N94": 1.85}, "angles_deg": {"H143–F142–Si85": 66, "N94–Si85–F142": 72, "F142–H143–N94": 138, "Si85–N94–H143": 82}, "imaginary_wavenumber_per_cm": 344, "stiff_vibrations_per_cm": [1340, 2103, 2245, 2287, 2294, 3528], "bonded_neighbours_Å": {"Si85": "H133 1.46, N99 1.70, N79 1.78, N94 1.85, F142 2.15", "N94": "H143 1.13, Si88 1.79, Si91 1.80, Si85 1.85", "F142": "Si85 2.15", "H143": "N94 1.13"}, "bader_charges_e": {"Si85": 2.99, "N94": -2.18, "F142": -0.82, "H143": 0.57, "sum over the atoms from the gas": -0.24}, "gap_eV": {"r²SCAN+rVV10": 4.58, "HSE06-D3(BJ)": 4.99}, "dipole_e_Å": -0.44}, {"state": "intermediate 1", "is": "a minimum", "energy_eV": 0.15, "lengths_Å": {"Si85–F142": 1.75, "N94–H143": 1.03, "F142–H143": 1.96, "Si85–N94": 1.9}}, {"state": "saddle 2", "is": "a saddle", "energy_eV": 0.42, "lengths_Å": {"Si85–F142": 1.68, "N94–H143": 1.03, "F142–H143": 3.07, "Si85–N94": 2.02}, "angles_deg": {"H143–F142–Si85": 50, "N94–Si85–F142": 122, "F142–H143–N94": 90, "Si85–N94–H143": 97}, "stiff_vibrations_per_cm": [2040, 2221, 2251, 3362, 3503], "bonded_neighbours_Å": {"Si85": "H133 1.51, F142 1.68, N99 1.77, N79 1.78, N94 2.02", "N94": "H143 1.03, Si91 1.83, Si88 1.84, Si85 2.02", "F142": "Si85 1.68", "H143": "N94 1.03"}, "bader_charges_e": {"Si85": 3.05, "N94": -1.99, "F142": -0.87, "H143": 0.44, "sum over the atoms from the gas": -0.44}, "gap_eV": {"r²SCAN+rVV10": 4.47, "HSE06-D3(BJ)": 4.9}, "dipole_e_Å": -0.12}, {"state": "the path's end", "is": "a minimum", "energy_eV": -0.09, "lengths_Å": {"Si85–F142": 1.61, "N94–H143": 1.01, "F142–H143": 3.74, "Si85–N94": 3.06}, "stiff_vibrations_per_cm": [2213, 2219, 2221, 3519, 3542], "bonded_neighbours_Å": {"Si85": "H133 1.48, F142 1.61, N99 1.70, N79 1.72", "N94": "H143 1.01, Si91 1.71, Si88 1.72", "F142": "Si85 1.61", "H143": "N94 1.01"}, "bader_charges_e": {"Si85": 3.04, "N94": -1.99, "F142": -0.88, "H143": 0.43, "sum over the atoms from the gas": -0.45}, "gap_eV": {"r²SCAN+rVV10": 4.54, "HSE06-D3(BJ)": 4.94}, "dipole_e_Å": -0.06}]}, "structures": {"about": "Positions in Å of the reacting groups and the atoms that hold them, with the vacuum along +z. The minima and saddles are r²SCAN+rVV10's. The slab is periodic in its plane, so two bonded atoms may be printed a cell apart.", "the path's start": "N79 1.99 1.39 11.53; Si85 1.56 2.18 13.00; Si88 3.91 4.06 13.01; Si91 1.11 5.16 13.01; N94 2.19 3.80 13.22; N99 -0.14 2.37 12.95; H133 2.00 1.38 14.16; F142 2.16 3.77 15.93; H143 2.18 3.79 14.97", "saddle 1": "N79 1.97 1.41 11.56; Si85 1.52 2.10 13.13; Si88 3.97 4.06 13.01; Si91 1.10 5.19 12.99; N94 2.22 3.81 13.26; N99 -0.16 2.32 12.95; H133 2.27 1.21 14.01; F142 1.16 2.83 15.12; H143 1.97 3.64 14.35", "saddle 2": "N79 1.91 1.34 11.57; Si85 1.48 1.88 13.21; Si88 3.98 4.04 13.00; Si91 1.07 5.14 13.00; N94 2.21 3.76 13.37; N99 -0.12 2.57 12.88; H133 2.76 1.44 13.86; F142 0.79 1.08 14.52; H143 2.22 3.80 14.40", "the path's end": "N79 1.81 1.19 11.55; Si85 1.02 1.31 13.08; Si88 4.00 4.07 13.06; Si91 1.13 5.23 13.05; N94 2.32 4.07 13.43; N99 -0.15 2.53 12.90; H133 1.96 1.51 14.21; F142 0.12 0.11 13.65; H143 2.04 3.30 14.02"}, "run_times": ["search for the lowest product with the learned potential PET-MAD and D3(BJ) (143 atoms): 751 s on 16 vCPUs (AMD EPYC).", "search for the step's paths with the learned potential PET-MAD and D3(BJ) (143 atoms): 3,008 s on 16 vCPUs (Intel Xeon).", "starts for a second search with the learned potential PET-MAD and D3(BJ) (143 atoms): 283 s on 8 vCPUs (Intel Xeon).", "searches for saddles and their ends with a learned potential, and not DFT (143 atoms): 60 s on one shared H100.", "single points on a second search's paths with the learned potential PET-MAD and D3(BJ) (143 atoms): 92 s on 4 vCPUs (AMD EPYC).", "first guesses at the step's saddles with the learned potential PET-MAD and D3(BJ) (143 atoms): 460 s on 16 vCPUs (AMD EPYC).", "relaxations with a learned potential, and not DFT (143 atoms): 42 s on one shared H100.", "checks of the proposed structures with the learned potential PET-MAD and D3(BJ) (143 atoms): 33 s on 8 vCPUs (AMD EPYC).", "single points of a molecule or a capped cluster in HSE06-D3(BJ), ωB97M-V, r²SCAN+rVV10, in a triple-zeta basis, in PySCF, 6 runs (2 to 19 atoms): 10 to 121 s each on 8 vCPUs (AMD EPYC, Intel Xeon).", "CCSD(T) of a molecule or a capped cluster in a triple-zeta basis, with MP2 in a quadruple-zeta one, in PySCF, 2 runs (2 to 17 atoms): 10 to 203 s each on 8 vCPUs (AMD EPYC, Intel Xeon).", "CCSD(T) of a molecule or a capped cluster in a triple-zeta basis, with MP2 in a quadruple-zeta one, in PySCF, 4 runs (19 atoms): 280 to 310 s each on 16 vCPUs (AMD EPYC, Intel Xeon)."]}